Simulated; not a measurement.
{"formula": "K2Al2O(OH)6", "space_group": "Aea2", "property": "refractive index and optical absorption", "method": {"name": "r²SCAN by independent particles, moved to HSE06's gap, without excitons, local fields, phonons or spin–orbit coupling", "program": "dft", "known_error": "In our tests on 54 crystals with direct gaps over 1.2 eV, it missed the refractive index measured below the gap by 3% on average, while Abbe numbers were about a quarter too high, and absorption near the edge was often only half the measured."}, "notes": ["The onsets share the error of HSE06's gap. In our tests on 19 crystals other than halides to which it gave over 6 eV, HSE06 missed the measured gap, mostly an edge of absorption, by 0.65 eV on average, and was usually too narrow.", "The remaining notes are on the crystal's structure and ground state.", "The gap in r²SCAN is typically 20 to 30% too narrow, by our tests."], "structure": {"cell": {"a": 10.092, "b": 7.53, "c": 9.983}, "sites": [["K", "8b", 0.1988, 0.03, 0], ["Al", "8b", 0.0063, 0.2099, 0.263], ["O", "4a", 0, 0, 0.195], ["O", "8b", 0.0663, 0.2218, 0.429], ["O", "8b", 0.1207, 0.3338, 0.164], ["O", "8b", 0.147, 0.1769, 0.7569], ["H", "8b", 0.0086, 0.1816, 0.5002], ["H", "8b", 0.1278, 0.4578, 0.1938], ["H", "8b", 0.2257, 0.2407, 0.7262]], "relaxed_in": "r²SCAN", "starting_structure": "a calculated one from the Open Quantum Materials Database"}, "values": {"refractive_index_at_long_wavelengths": 1.5, "electronic_permittivity": 2.25, "refractive_index_at_589_nm": 1.51, "refractive_index_at_589_nm_by_polarisation": {"along a": 1.51, "along b": 1.52, "along c": 1.51}, "birefringence_at_long_wavelengths": 0.01, "birefringence_at_589_nm": 0.01, "abbe_number": 72, "onset_of_direct_absorption_at_1_per_μm_eV": 6.89, "onset_above_band_gap_eV": 0.49, "onset_of_direct_absorption_at_10_per_μm_eV": 7.63, "direct_absorption_at_589_nm_per_μm": 0, "efficiency_of_an_ideal_solar_cell_0.5_μm_thick_by_direct_absorption_percent": 0.0}, "ground_state": {"method": "r²SCAN", "program": "dft", "energy_above_hull_meV_per_atom": 0, "magnetic_order": "none"}, "notes_on_the_results": {"notes": ["Every transition is moved up by 1.14 eV, which makes the least direct gap 6.40 eV, as in HSE06. That is also its band gap.", "The transition across r²SCAN's least direct gap, at Γ, is forbidden or nearly so: its Kane energy 2|p|²/m is under 0.01 eV. The first transition at that point whose mean Kane energy is 1 eV or more lies 0.51 eV higher.", "Direct absorption that is under 1 per μm, but can still matter in a thick piece, begins at the least direct gap of 6.40 eV.", "Some polarisation reaches 1 per μm at 6.83 eV, and at 6.95 eV all of them do, a spread of 0.12 eV. By axis, it is first reached at 6.89 eV along a, 6.83 eV along b and 6.95 eV along c.", "Up to 13 eV, the mean ε₂, smoothed by 0.1 eV, has a peak of 2.1 at 11.3 eV."]}, "run_times": {"this_property": ["HSE06 single point with band energies (34 atoms, 16 k-points, bands at 3 k-points): 17 s on 16 vCPUs (AMD EPYC).", "r²SCAN single point with independent-particle optics (34 atoms, 48 k-points, 24-point k-mesh for the optics, 160 bands, k·p interpolation between the k-points): 2.1 min on 4 vCPUs (Intel Xeon).", "r²SCAN single point with independent-particle optics (34 atoms, 48 k-points, 1 k-point for the optics, 58 empty bands): 54 s on 4 vCPUs (Intel Xeon).", "Together these used 17 vCPU-minutes."]}}